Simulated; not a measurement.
{"formula": "La4NiAl3O12", "space_group": "I4/mmm", "property": "magnetic ground state among collinear orders", "method": {"name": "r²SCAN+U (U = 2.4 eV on Ni)", "program": "dft", "known_error": "On oxides and halides with a U in our tests, it told rightly whether a magnet has a net moment or is an antiferromagnet in 158 of 184, missed measured ordered moments by 0.3 μB on average, and gave an order to 10 of 11 that really have none. Its competing phases and elements may have used any of our builds. Put on one zero, their energies agreed within 0.13 meV per atom in nine of ten, but about one magnetic run in fifty ended in another state."}, "notes": ["The moments are spins alone, and a site's is that within a sphere whose radius is about 0.4 of its atom's shortest bond.", "A label such as O3 counts that element's sites, in the structure's order.", "In our tests on oxides, the gap in r²SCAN with a U missed measured ones by 0.5 eV on average, and was about as often too wide as too narrow.", "With a U, an order of the d orbitals can distort a crystal far more than it really does."], "caution": "Some of these results are doubtful; see the notes after them.", "structure": {"cell": {"a": 7.637, "c": 7.517}, "sites": [["La", "8f", 0.25, 0.25, 0.25], ["Ni", "2a", 0, 0, 0], ["Al", "2b", 0, 0, 0.5], ["Al", "4c", 0, 0.5, 0], ["O", "4d", 0, 0.5, 0.25], ["O", "4e", 0, 0, 0.2464], ["O", "8i", 0.2571, 0, 0], ["O", "8j", 0.253, 0.5, 0]], "relaxed_in": "r²SCAN+U (U = 2.4 eV on Ni)", "starting_structure": "a calculated one from the Alexandria database"}, "values": {"magnetic_order": "antiferromagnetic", "kind_of_order_is_decided_in_this_method": false, "net_moment_μB_per_formula_unit": 0.0, "site_moments_μB": {"Ni": [0.95, -0.95], "O3": [0.04, -0.04], "O2": [0.05, -0.05]}, "list_of_orders": [{"order": "the ground state's order (spins opposed in all of the Ni–Ni pairs at 6.58 Å)", "energy_meV_per_magnetic_atom": -0.4}, {"order": "spins opposed in half of the Ni–Ni pairs at 6.58 Å", "energy_meV_per_magnetic_atom": -0.3}, {"order": "parallel spins", "energy_meV_per_magnetic_atom": 0}, {"order": "no moments", "energy_meV_per_magnetic_atom": 898}]}, "ground_state": {"method": "r²SCAN+U", "program": "dft", "energy_above_hull_meV_per_atom": 34}, "notes_on_the_results": {"notes": ["By their coarse meshes of k-points, the list's energies can be several meV off.", "The lowest orders that were compared lie within 1 meV per magnetic atom of each other, so in this method the crystal would order only below about 10 K, if at all, unless other pairs of spins couple more strongly.", "The crystal's relaxation began in space group Im-3m with 20 atoms in the primitive cell, and didn't keep that symmetry.", "The magnetic order is undecided, since the lowest states are too close to rank with confidence. One of them has a net moment of 1.0 μB per formula unit, and the values are for another. Spins are opposed in all of the Ni–Ni pairs at 6.58 Å and in none at 7.52 Å. The spins form alternating (100) layers, 3.8 Å apart. With its spins parallel, the net moment is 1.00 μB per formula unit, which counts the spin outside the spheres too.", "This is the lowest state found from four collinear starts. The list's distances and energies, per Ni, are from rougher runs with fewer k-points, on the structure relaxed from parallel spins. With the full k-points, and relaxed only where that promised a gain, this state lies 0.4 meV per Ni below parallel spins. Relaxing this order promised next to no gain, so its structure is the one to which the parallel start relaxed. In the rougher runs, an opposed order at −0.3 meV per Ni has a gap in r²SCAN+U that is 0.15 eV wider than parallel spins'. In the list, the state at +898 is a metal.", "The electrons with a U may settle in several states, and this is the lowest that a search found in this cell. The orbitals with a U have less symmetry than the starting structure, and the atoms were free to follow."]}}